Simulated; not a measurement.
{"property": "hyperfine couplings of a paramagnetic defect, as ESR and ENDOR would see them", "host": "α-quartz SiO₂", "formula": "SiO2", "defect": "Ge on a site of Si next to an interstitial H", "symbol": "Ge_Si–H_i", "charge": 0, "spin_S": "1/2", "method": "Every coupling is calculated by DFT, and not measured, in the plane-wave PAW program VASP 6.6.1 (a patched build), with the tensors as in Szász, Hornos, Marsman and Gali (Phys. Rev. B 88, 075202). Each is under its method's name: the screened hybrid HSE06; DD-PBE0, an unscreened hybrid with a share of 1/ε∞ = 0.417 of exact exchange (with ε∞ from r²SCAN in our DFT code); the meta-GGA r²SCAN; or the GGA PBEsol. With less exact exchange a trapped carrier tends to spread further. The cell has 144 sites, on r²SCAN's lattice from our DFT code, with the Γ point alone, a cutoff of 400 eV and the PAW files Ge_d_GW, H, O and Si_GW. The starting structure and the spin came from an earlier search over sites, shapes and spins, in r²SCAN and HSE06 in our DFT code. HSE06 relaxed it at that spin, aiming at forces under 0.05 eV/Å. Each method was then made self-consistent at that one structure and spin, from HSE06's orbitals. The contact term includes VASP's perturbative term for the core's polarisation at O, which VASP finds with a GGA's potential in every method. It leaves out the frozen core's polarisation at Ge and Si. The calculation is scalar-relativistic, with no spin–orbit coupling, and so has no g shift and no orbital term. It has no vibrations either. Nuclear spins, moments and abundances are from EasySpin's table, after Stone (IAEA INDC(NDS)-0658 and 0650).", "lab_check": "For nuclei other than transition-metal guests' own, the method passed its check against 73 measured couplings of 45 centres: HSE06's median error in a coupling's size was 7%, with 65 within 30%. DD-PBE0's was 7%, r²SCAN's 10% and PBEsol's 19%. HSE06's median error in 16 measured quadrupole couplings' sizes was 8%, and 58 of 71 centres had the point group of their source's model. Signs weren't checked, and many of the measured values were read from abstracts or from others' tables. Another 8 measured centres have no finished calculation.", "known_error": "In tests in HSE06 on a few centres, the largest coupling of the atom with the most spin changed by up to 7% in a cell twice as large (5 centres, in SiC, AlN, Si₃N₄ and HfO₂), by up to 3% with a higher cutoff and finer grids (9 centres), and by under 1% when relaxed further (10). In the first two of those tests, weaker couplings changed by up to 11% and 6%. All of those were at the Γ point. For five more centres in smaller cells of InGaZnO₄, In₂O₃ and ZnO, three of them at a mean-value point, the higher cutoff and finer grids changed none by over 4%. In narrower gaps the spin reaches further, and the errors are larger: for Se⁺ in Si, in PBEsol, 512 sites on a mesh changed the nearest Si's coupling by about 20%, and a weaker one by over a factor of two. Each PAW file was tested on a few small radicals or free ions, against all-electron X2C in PySCF in the same functional, with the coupling's operator by our own code. Each isotope below has VASP's error in a for the worst test with s-like spin, and for the worst with pure p or d spin, whose a comes from polarisation alone, where there was such a test. Those errors are percentages of the all-electron HSE06 value, and a positive one lies on the side away from zero. With p or d spin, much of r²SCAN's and PBEsol's difference from HSE06 in a is this error in the core's treatment, so b and the atoms' spins compare the functionals more fairly. The field gradients weren't tested in that way. Quadrupole couplings of B, Zn, Ga, Ge and In may be somewhat off. Searching 61 defects again, with three times the random moves, found a lower state at 7 of their 183 stable charges (4%).", "definitions": "Couplings are for H = S·A·I, with the state's whole spin S, and include the sign of the isotope's magnetic moment. The isotropic part a is the contact term. The axial part b is half of the dipolar principal value of largest size, so an axial tensor has a + 2b along its axis and a − b across it. At g = 2, 28.0 MHz splits a line by 1 mT. Vzz is the electric field gradient's principal value of largest size, and η is |Vxx − Vyy|/|Vzz|. In the methods other than HSE06, b and Vzz are from the principal values whose axes lie nearest to HSE06's. An atom's spin is the net spin, in electrons, of all the space that is nearer to it than to any other atom, so a vacancy's is shared among its neighbours. The parts by angular momentum are those within its PAW sphere, which misses much of a diffuse orbital and can take in some of a neighbour's. Places are in Å from the defect's middle. They and the axes are in the Cartesian frame of the primitive cell below. A small v is a vacancy.", "notes": ["In the search this charge was never the lowest, at any Fermi level in the gap, so it would be seen only out of equilibrium, as after light or irradiation."], "structure_in_HSE06": {"in_words": "One Ge lies between the sites, with 3 O at 1.74 to 1.80 Å. One H lies between the sites, with 1 O at 0.97 Å. A 4-fold site of Si is empty, 1.07 Å from the Ge and 1.78 Å from the H. Those two atoms are 2.79 Å apart.", "atoms_as_element_x_y_z_spin": ["Ge 0.76 0.80 -0.64 0.54", "H -0.88 -1.08 0.59 0.00", "O -0.94 -0.48 1.35 0.00", "O 0.19 -0.85 -1.09 0.11", "O 1.56 0.78 0.90 0.09", "O -0.68 1.79 -0.49 0.12", "Si -2.40 -0.05 1.88 0.00"]}, "spin_on_all_atoms_by_element": {"HSE06": {"Ge": 0.54, "H": 0.0, "O": 0.45, "Si": 0.01}, "DD-PBE0": {"Ge": 0.56, "H": 0.0, "O": 0.43, "Si": 0.01}, "r²SCAN": {"Ge": 0.53, "H": 0.0, "O": 0.46, "Si": 0.01}, "PBEsol": {"Ge": 0.5, "H": 0.0, "O": 0.48, "Si": 0.02}}, "isotopes": {"⁷³Ge": {"I": "9/2", "γ/2π_MHz/T": -1.49, "Q_barn": -0.19, "natural_abundance_percent": 7.73, "tests_on_radicals": {"with s-like spin": {"all_electron_a_in_HSE06_MHz": -209, "VASP's_error_percent": {"HSE06": -3, "r²SCAN": -4, "PBEsol": 0}}, "with pure p spin": {"all_electron_a_in_HSE06_MHz": -60.2, "VASP's_error_percent": {"HSE06": -12, "r²SCAN": -18, "PBEsol": 1}}, "VASP's_error_in_b_in_HSE06_percent": -1}}, "¹H": {"I": "1/2", "γ/2π_MHz/T": 42.577, "natural_abundance_percent": 99.9885, "tests_on_radicals": {"with s-like spin": {"all_electron_a_in_HSE06_MHz": 1440, "VASP's_error_percent": {"HSE06": 0, "r²SCAN": 1, "PBEsol": 0}}}}, "¹⁷O": {"I": "5/2", "γ/2π_MHz/T": -5.774, "Q_barn": -0.0256, "natural_abundance_percent": 0.038, "tests_on_radicals": {"with s-like spin": {"all_electron_a_in_HSE06_MHz": -275, "VASP's_error_percent": {"HSE06": 3, "r²SCAN": 15, "PBEsol": 6}}, "with pure p spin": {"all_electron_a_in_HSE06_MHz": -58.8, "VASP's_error_percent": {"HSE06": 5, "r²SCAN": 69, "PBEsol": 19}}, "VASP's_error_in_b_in_HSE06_percent": 2}}, "²⁹Si": {"I": "1/2", "γ/2π_MHz/T": -8.465, "natural_abundance_percent": 4.6832, "tests_on_radicals": {"with s-like spin": {"all_electron_a_in_HSE06_MHz": -416, "VASP's_error_percent": {"HSE06": 1, "r²SCAN": -5, "PBEsol": 2}}, "with pure p spin": {"all_electron_a_in_HSE06_MHz": -145, "VASP's_error_percent": {"HSE06": 3, "r²SCAN": -15, "PBEsol": 8}}, "VASP's_error_in_b_in_HSE06_percent": -1}}}, "about_the_shells": "No symmetry was imposed on the runs. The approximate point group has those of the crystal's operations that keep the nearby atoms within 0.07 Å (0.2 Å in a flexible network, if its bonds match), and the main spins and their couplings within 15%, in HSE06 or on a mesh if one was run. Spins and tensors are averaged over it, since the supercell and its k-point often have less symmetry than the defect. Where they split like nuclei by more than that, the group found is too low. A shell is the nuclei of one element that lie about as far from the defect's middle and whose principal values match within about 5% of the largest, by symmetry or by chance. Its values are their mean, and its place, neighbours and axis are those of one of them. Only the defect's own atoms, those with the most spin and the most strongly coupled are given, and none that lies nearly as close to the defect's image in the next cell. The values are for one frozen structure, whose spin can be gathered on fewer atoms than ESR finds. A real centre that hops or tunnels between like distortions shows their average, and one on another of the host's sites may differ.", "approximate_point_group": "C1", "shells": [{"nucleus": "⁷³Ge", "count": 1, "role": "the defect's own and the one with the most spin in HSE06", "place_Å": "0.76 0.80 -0.64", "neighbours": "3 O at 1.74 to 1.80 Å", "spin_on_each_atom": {"HSE06": 0.538, "DD-PBE0": 0.557, "r²SCAN": 0.527, "PBEsol": 0.496}, "spin_in_its_sphere_in_HSE06": {"s": 0.204, "p": 0.178, "d": 0.009}, "isotropic_a_MHz": {"HSE06": -728, "DD-PBE0": -747, "r²SCAN": -719, "PBEsol": -692}, "axial_b_MHz": {"HSE06": -21.6, "DD-PBE0": -23.2, "r²SCAN": -20.9, "PBEsol": -18.5}, "principal_values_in_HSE06_MHz": [-771, -706, -706], "axis_of_b_in_HSE06": "-0.61 -0.33 0.72", "quadrupole_coupling_eQVzz/h_MHz": {"HSE06": -15.8, "DD-PBE0": -17.1, "r²SCAN": -15.6, "PBEsol": -14.1}, "η_in_HSE06": 0.62}, {"nucleus": "¹H", "count": 1, "role": "the defect's own", "place_Å": "-0.88 -1.08 0.59", "from_the_nearest_atom_with_the_most_spin_Å": 2.79, "neighbours": "1 O at 0.97 Å", "spin_on_each_atom": {"HSE06": 0.002, "DD-PBE0": 0.002, "r²SCAN": 0.003, "PBEsol": 0.003}, "isotropic_a_MHz": {"HSE06": 0.12, "DD-PBE0": 0.05, "r²SCAN": 0.17, "PBEsol": 0.28}, "axial_b_MHz": {"HSE06": 1.64, "DD-PBE0": 1.66, "r²SCAN": 1.62, "PBEsol": 1.58}, "principal_values_in_HSE06_MHz": [3.4, -2.25, -0.8], "axis_of_b_in_HSE06": "-0.59 -0.42 0.69"}, {"nucleus": "¹⁷O", "count": 1, "place_Å": "1.56 0.78 0.90", "from_the_nearest_atom_with_the_most_spin_Å": 1.74, "neighbours": "1 Si at 1.60 Å and 1 Ge at 1.74 Å", "spin_on_each_atom": {"HSE06": 0.09, "DD-PBE0": 0.087, "r²SCAN": 0.093, "PBEsol": 0.098}, "spin_in_its_sphere_in_HSE06": {"s": 0.01, "p": 0.071}, "isotropic_a_MHz": {"HSE06": -86.3, "DD-PBE0": -87.9, "r²SCAN": -89.2, "PBEsol": -84.5}, "core's_part_of_a_in_HSE06_MHz": 10.8, "axial_b_MHz": {"HSE06": -15.4, "DD-PBE0": -15.0, "r²SCAN": -16.0, "PBEsol": -15.6}, "principal_values_in_HSE06_MHz": [-117, -71.1, -70.7], "axis_of_b_in_HSE06": "-0.12 -0.09 0.99", "quadrupole_coupling_eQVzz/h_MHz": {"HSE06": -6.58, "DD-PBE0": -6.67, "r²SCAN": -6.31, "PBEsol": -6.27}, "η_in_HSE06": 0.19}, {"nucleus": "¹⁷O", "count": 1, "place_Å": "0.19 -0.85 -1.09", "from_the_nearest_atom_with_the_most_spin_Å": 1.8, "neighbours": "1 Si at 1.62 Å and 1 Ge at 1.80 Å", "spin_on_each_atom": {"HSE06": 0.109, "DD-PBE0": 0.106, "r²SCAN": 0.111, "PBEsol": 0.113}, "spin_in_its_sphere_in_HSE06": {"s": 0.007, "p": 0.089}, "isotropic_a_MHz": {"HSE06": -57.7, "DD-PBE0": -60.3, "r²SCAN": -62.1, "PBEsol": -55.8}, "core's_part_of_a_in_HSE06_MHz": 14.8, "axial_b_MHz": {"HSE06": -19.2, "DD-PBE0": -19.1, "r²SCAN": -19.6, "PBEsol": -18.8}, "principal_values_in_HSE06_MHz": [-96.0, -38.9, -38.2], "axis_of_b_in_HSE06": "0.56 0.81 -0.17", "quadrupole_coupling_eQVzz/h_MHz": {"HSE06": -5.32, "DD-PBE0": -5.42, "r²SCAN": -5.12, "PBEsol": -5.07}, "η_in_HSE06": 0.74}, {"nucleus": "¹⁷O", "count": 1, "place_Å": "-0.68 1.79 -0.49", "from_the_nearest_atom_with_the_most_spin_Å": 1.76, "neighbours": "1 Si at 1.62 Å and 1 Ge at 1.76 Å", "spin_on_each_atom": {"HSE06": 0.119, "DD-PBE0": 0.115, "r²SCAN": 0.122, "PBEsol": 0.127}, "spin_in_its_sphere_in_HSE06": {"s": 0.007, "p": 0.099}, "isotropic_a_MHz": {"HSE06": -52.8, "DD-PBE0": -55.5, "r²SCAN": -58.1, "PBEsol": -50.4}, "core's_part_of_a_in_HSE06_MHz": 16.7, "axial_b_MHz": {"HSE06": -21.3, "DD-PBE0": -20.9, "r²SCAN": -21.9, "PBEsol": -21.4}, "principal_values_in_HSE06_MHz": [-95.4, -31.8, -31.2], "axis_of_b_in_HSE06": "0.86 -0.22 -0.46", "quadrupole_coupling_eQVzz/h_MHz": {"HSE06": -5.55, "DD-PBE0": -5.62, "r²SCAN": -5.34, "PBEsol": -5.33}, "η_in_HSE06": 0.66}, {"nucleus": "¹⁷O", "count": 1, "place_Å": "2.83 1.13 -2.50", "from_the_nearest_atom_with_the_most_spin_Å": 2.79, "neighbours": "2 Si at 1.61 to 1.62 Å", "spin_on_each_atom": {"HSE06": 0.083, "DD-PBE0": 0.083, "r²SCAN": 0.084, "PBEsol": 0.085}, "spin_in_its_sphere_in_HSE06": {"s": 0.007, "p": 0.042}, "isotropic_a_MHz": {"HSE06": -63.8, "DD-PBE0": -66.8, "r²SCAN": -69.0, "PBEsol": -59.9}, "core's_part_of_a_in_HSE06_MHz": 6.31, "axial_b_MHz": {"HSE06": -9.1, "DD-PBE0": -9.04, "r²SCAN": -9.86, "PBEsol": -9.34}, "principal_values_in_HSE06_MHz": [-82.0, -54.8, -54.6], "axis_of_b_in_HSE06": "0.77 0.10 -0.62", "quadrupole_coupling_eQVzz/h_MHz": {"HSE06": -5.48, "DD-PBE0": -5.6, "r²SCAN": -5.23, "PBEsol": -5.13}, "η_in_HSE06": 0.24}, {"nucleus": "²⁹Si", "count": 1, "place_Å": "2.58 0.04 1.89", "from_the_nearest_atom_with_the_most_spin_Å": 3.21, "neighbours": "4 O at 1.60 to 1.61 Å", "spin_on_each_atom": {"HSE06": 0.006, "DD-PBE0": 0.006, "r²SCAN": 0.006, "PBEsol": 0.008}, "spin_in_its_sphere_in_HSE06": {"s": 0.002, "p": 0.003, "d": 0.002}, "isotropic_a_MHz": {"HSE06": -14.6, "DD-PBE0": -12.8, "r²SCAN": -14.6, "PBEsol": -17.5}, "axial_b_MHz": {"HSE06": -1.66, "DD-PBE0": -1.59, "r²SCAN": -1.66, "PBEsol": -1.73}, "principal_values_in_HSE06_MHz": [-17.9, -13.1, -12.8], "axis_of_b_in_HSE06": "0.86 -0.44 0.26"}, {"nucleus": "¹⁷O", "count": 1, "place_Å": "2.68 3.37 -1.14", "from_the_nearest_atom_with_the_most_spin_Å": 3.25, "neighbours": "2 Si at 1.61 to 1.62 Å", "spin_on_each_atom": {"HSE06": 0.016, "DD-PBE0": 0.016, "r²SCAN": 0.016, "PBEsol": 0.017}, "spin_in_its_sphere_in_HSE06": {"s": 0.001, "p": 0.005}, "isotropic_a_MHz": {"HSE06": -6.9, "DD-PBE0": -6.98, "r²SCAN": -7.85, "PBEsol": -6.83}, "core's_part_of_a_in_HSE06_MHz": 0.78, "axial_b_MHz": {"HSE06": -1.37, "DD-PBE0": -1.37, "r²SCAN": -1.52, "PBEsol": -1.33}, "principal_values_in_HSE06_MHz": [-9.64, -5.54, -5.51], "axis_of_b_in_HSE06": "0.65 0.75 -0.13", "quadrupole_coupling_eQVzz/h_MHz": {"HSE06": -5.39, "DD-PBE0": -5.48, "r²SCAN": -5.14, "PBEsol": -5.11}, "η_in_HSE06": 0.22}], "agreement_between_methods": {"about": "Each is against HSE06. The overlap is 1 − Σ|s − s′|/Σ(|s| + |s′|) over all atoms, and is 1 where their spins are the same. The counts and the mean are over the shells above that have a principal value of 5 MHz or more in HSE06, and the mean is of the changes' sizes, in the principal value whose axis lies nearest to that of HSE06's largest.", "DD-PBE0": {"overlap_of_the_atoms'_spins": 0.98, "shells_with_the_same_sign_of_a": "7 of 7", "same_strongest_shell": true, "mean_change_in_the_largest_principal_value_percent": 3}, "r²SCAN": {"overlap_of_the_atoms'_spins": 0.99, "shells_with_the_same_sign_of_a": "7 of 7", "same_strongest_shell": true, "mean_change_in_the_largest_principal_value_percent": 6}, "PBEsol": {"overlap_of_the_atoms'_spins": 0.96, "shells_with_the_same_sign_of_a": "7 of 7", "same_strongest_shell": true, "mean_change_in_the_largest_principal_value_percent": 5}}, "host_crystal": {"space_group": "P3_221", "primitive_cell_Å": ["4.9192 0.0000 0.0000", "-2.4596 4.2602 0.0000", "0.0000 0.0000 5.4160"], "supercell_matrix": [[-2, 1, 0], [-2, -3, 0], [2, 1, 2]], "nearest_image_Å": 13}, "run_times": ["a rough start in PBEsol or PBEsol+U, an HSE06 relaxation, and the couplings in HSE06 and then in the three other methods, in VASP (145 atoms): 5,434 s on 16 vCPUs (AMD EPYC)."]}